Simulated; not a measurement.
{"formula": "Ni2VSe4", "space_group": "P-42m", "property": "band gap", "method": {"name": "HSE06, without phonons or spin–orbit coupling", "program": "dft", "known_error": "In our tests HSE06 left no gap in two magnets that are measured to have one of about 1 eV or more."}, "notes": ["The calculation keeps the crystal's symmetry, so it could miss a gap that needs orbitals or charges to order, or atoms to pair.", "The remaining notes are on the crystal's structure and ground state.", "r²SCAN+rVV10 can give a metal moments that are too large, or that the real one lacks, and can choose the wrong order."], "caution": "The crystal's structure or ground state is in some doubt; see the notes after the results.", "structure": {"cell": {"a": 5.427, "c": 5.314}, "sites": [["Ni", "2e", 0.5, 0, 0], ["V", "1a", 0, 0, 0], ["Se", "4n", 0.2458, 0.2458, 0.2496]], "relaxed_in": "r²SCAN+rVV10", "starting_structure": "a calculated one from the Alexandria database"}, "values": {"band_gap_eV": 0.0}, "ground_state": {"method": "r²SCAN+rVV10", "program": "dft", "energy_above_hull_meV_per_atom": 105, "band_gap_eV": 0.0, "magnetic_order": "antiferromagnetic"}, "notes_on_the_results": {"notes": ["The valence and conduction bands overlap, by at least 0.47 eV.", "The remaining notes are on the crystal's structure and ground state.", "The ground state's bands, in r²SCAN+rVV10, touch or overlap only slightly, and that functional can close a real gap."]}, "run_times": {"this_property": ["HSE06 single point with band energies (14 atoms, 75 k-points, bands at 9 k-points, spin-polarised): 19 min on 16 vCPUs (AMD EPYC).", "PBEsol+U single point, 4 runs (14 atoms, 8 k-points, spin-polarised): 8 to 12 s each on 4 vCPUs (Intel Xeon), summing to 43 s.", "PBEsol+U search for the lowest filling of the orbitals (14 atoms, 8 k-points, spin-polarised, light settings): 35 s on 4 vCPUs (Intel Xeon).", "HSE06 single point with band energies, with its SCF unconverged, 2 runs (14 atoms, 75 k-points, bands at 9 k-points, spin-polarised): 1.9 to 3.4 min each on 32 vCPUs (AMD EPYC).", "Together these used 7.9 vCPU-hours."]}}